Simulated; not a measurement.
{"formula": "C5H6N3NaO7", "space_group": "P2_1/m", "property": "one free layer's structure and bands, and the energy to peel it off the crystal", "method": {"name": "r²SCAN+rVV10, with HSE06 for the gap that is marked so", "program": "dft", "known_error": "In our tests its exfoliation energies lay within the wide scatter of measurements for three crystals and 35% under the one measurement for a fourth, the gaps of 11 monolayers were on average a fifth narrower than tunnelling spectra give on a substrate (which itself narrows them), and the ionisation energies of three dichalcogenides were within 0.15 eV of the usual values on a substrate, so that with the narrow gaps their affinities came out 0.4 to 0.6 eV too large, while wide-gap BN's ionisation energy was 1.5 eV too small. Those tests were all without HSE06."}, "notes": ["The layers touch through hydrogen atoms and may be held by hydrogen bonds, which hold none of the crystals in our tests.", "Here k is in the reciprocal vectors of the layer's cell.", "The layer's values leave out spin–orbit coupling.", "The shortest contact between the crystal's layers is O–H.", "The layer was relaxed with about 14 Å of vacuum between its images, keeping its symmetry, and wasn't tested for distortions or unstable vibrations.", "The space group and the ground state are the bulk crystal's, as are the sizes of the errors in the later notes, though their warnings about the method hold for the layer too.", "The remaining notes are on the crystal's structure and ground state.", "The gap in r²SCAN+rVV10 is typically 20 to 30% too narrow, by our tests."], "caution": "Some of these results are doubtful; see the notes after them.", "structure": {"free_layer": {"layer_group_in_its_standard_setting": "p11m", "cell": {"a": 3.506, "b": 8.848, "gamma": 104.66}, "columns": ["element", "x", "y", "height_Å"], "atoms": [["Na", 0.2578, 0.3444, 0.0], ["C", 0.5987, 0.8384, -1.192], ["C", 0.8281, 0.9902, -1.132], ["C", 0.4585, 0.7477, 0.0], ["C", 0.8281, 0.9902, 1.132], ["C", 0.5987, 0.8384, 1.192], ["O", 0.6916, 0.8456, -3.466], ["O", 0.2409, 0.6541, -2.66], ["O", 0.7697, 0.3879, -1.577], ["O", 0.2524, 0.6102, 0.0], ["O", 0.7697, 0.3879, 1.577], ["O", 0.2409, 0.6541, 2.66], ["O", 0.6916, 0.8456, 3.466], ["N", 0.5051, 0.7751, -2.527], ["N", 0.9431, 0.0685, 0.0], ["N", 0.5051, 0.7751, 2.527], ["H", 0.7129, 0.3745, -2.516], ["H", 0.9191, 0.0512, -2.064], ["H", 0.9327, 0.4952, -1.511], ["H", 0.9327, 0.4952, 1.511], ["H", 0.9191, 0.0512, 2.064], ["H", 0.7129, 0.3745, 2.516]], "relaxed_in": "r²SCAN+rVV10"}, "bulk_crystal": {"cell": {"a": 3.493, "b": 13.997, "c": 8.88, "beta": 103.92}, "sites": [["Na", "2e", 0.0243, 0.25, 0.3265], ["C", "2e", 0.3023, 0.25, 0.7515], ["C", "4f", 0.194, 0.1689, 0.9878], ["C", "4f", 0.2605, 0.1647, 0.8403], ["O", "2e", 0.3603, 0.25, 0.6191], ["O", "4f", 0.1902, 0.0017, 0.8471], ["O", "4f", 0.4271, 0.6428, 0.6109], ["O", "4f", 0.4175, 0.061, 0.662], ["N", "2e", 0.1612, 0.25, 0.0629], ["N", "4f", 0.2899, 0.0707, 0.7796], ["H", "4f", 0.1724, 0.1027, 0.0484], ["H", "4f", 0.4594, 0.6477, 0.5055], ["H", "4f", 0.419, 0.5748, 0.6311]], "relaxed_in": "r²SCAN+rVV10", "starting_structure": "a measured one from the Crystallography Open Database"}}, "values": {"exfoliation_energy_meV_per_Å2": null, "layer_band_gap_eV": null, "layer_spacing_in_the_crystal_Å": 7.0, "shortest_contact_between_layers_Å": 1.92}, "ground_state": {"method": "r²SCAN+rVV10", "program": "dft", "energy_above_hull_meV_per_atom": 450, "magnetic_order": "none"}, "notes_on_the_results": {"notes": ["The state of the free layer is in doubt, since its cell was still changing at our limit on its steps. So the relaxed layer's figures are unreliable, and none is given as a value. Its structure is given as its runs left it.", "The layer's gap comes out indirect, with its valence top at k = (0.5, 0) and its conduction bottom at k = (0.5, −0.5), but by under 0.1 eV, too little for the method to settle.", "In HSE06, by the DFT code, at the same positions and without spin–orbit coupling, the layer's gap is 3.62 eV, indirect by 0.16 eV. The crystal's gap in HSE06 is 3.28 eV."]}, "run_times": {"this_property": ["r²SCAN+rVV10 single point (44 atoms, 42 k-points): 10 s on 16 vCPUs (AMD EPYC).", "r²SCAN+rVV10 single point (22 atoms, 21 k-points, cell with vacuum): 27 s on 4 vCPUs (Intel Xeon).", "r²SCAN+rVV10 relaxation in a fixed cell (22 atoms, 21 k-points, cell with vacuum, 11 steps): 23 s on 16 vCPUs (AMD EPYC).", "r²SCAN+rVV10 relaxation in a fixed cell, 13 runs: from 13 s (22 atoms, 21 k-points, cell with vacuum, 5 steps) to 25 s (44 atoms, 42 k-points, 8 steps) on 16 vCPUs (AMD EPYC), summing to 3.8 min.", "r²SCAN+rVV10 single point, 8 runs (44 atoms, 42 k-points): 7 to 12 s each on 16 vCPUs (AMD EPYC), summing to 76 s.", "r²SCAN+rVV10 single point (22 atoms, 21 k-points, cell with vacuum): 26 s on 4 vCPUs (AMD EPYC).", "r²SCAN+rVV10 single point with band energies, 2 runs (22 atoms, 21 k-points, cell with vacuum): 13 s (bands at 22 k-points) and 23 s (bands at 66 k-points) on 16 vCPUs (AMD EPYC).", "HSE06 single point with band energies (22 atoms, 15 k-points, bands at 3 k-points, cell with vacuum): 28 s on 32 vCPUs (AMD EPYC).", "HSE06 single point with band energies (44 atoms, 24 k-points, bands at 3 k-points): 35 s on 16 vCPUs (AMD EPYC).", "Together these used 2.1 vCPU-hours."]}}